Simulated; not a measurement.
{"formula": "Bi3AsTe6", "space_group": "R3m", "property": "Seebeck coefficient against doping and temperature", "of": {"carriers": "holes"}, "method": {"name": "Boltzmann equation at a constant relaxation time, on r²SCAN's bands with spin–orbit coupling and without rVV10", "program": "The DFT code and BoltzTraP2 26.3.1", "known_error": "In our tests on six undoped semimetals at 300 K, it had the wrong sign in four, and missed the measured coefficients by 9 to 177 μV/K. In later tests with the DFT code on ScAs and WSi₂, whose bands overlap by over 1 eV, it had the right signs, and missed their small coefficients by up to 7 μV/K. In our tests on 18 doped crystals with gaps under 1 eV in r²SCAN, it missed 76 measured coefficients by 24 μV/K in the median, and nine in ten by under 100. Our checks add no k-points between the lines that a note describes, so a value can occasionally be off by several times what they show, above all where many bands cross near an edge, as in a supercell."}, "notes": ["Each mass is that of one parabolic band with as many holes and the same conductivity or Seebeck coefficient. Those are of the holes alone, and count the undoped crystal's own among them.", "The values without an axis are for grains of all orientations side by side.", "While one sign of carrier conducts, the coefficient depends on how the relaxation time changes with energy, and not on its length. The second set of values has scattering in proportion to the density of states, which in doped crystals missed measurements by more, nearly always falling short, and sometimes had the wrong sign.", "The highest power factor is sought among the dopings of 10¹⁷ to 10²¹ per cm³ that give the coefficient the carriers' own sign, and leave the Fermi level within 0.5 eV of the gap.", "Doping only moves the Fermi level in the static crystal's bands, which is crude at 10²¹ per cm³. Phonon drag and polarons are left out, and whether the crystal can be so doped or so heated isn't calculated.", "The remaining notes are on the crystal's structure and ground state.", "Without spin–orbit coupling, the gap in r²SCAN+rVV10 of a compound of Pb, Bi or Po can be far wider than the real one, as it is in PbTe and Bi₂Te₃.", "With spin–orbit coupling a gap in r²SCAN+rVV10 is usually too narrow, so it needn't be nearer the real one than the gap without."], "caution": "Some of these results are doubtful; see the notes after them.", "structure": {"cell": {"a": 4.304, "c": 62.139}, "sites": [["Bi", "3a", 0, 0, 0], ["Bi", "3a", 0, 0, 0.1056], ["Bi", "3a", 0, 0, 0.506], ["As", "3a", 0, 0, 0.6049], ["Te", "3a", 0, 0, 0.2009], ["Te", "3a", 0, 0, 0.2998], ["Te", "3a", 0, 0, 0.4107], ["Te", "3a", 0, 0, 0.6952], ["Te", "3a", 0, 0, 0.8058], ["Te", "3a", 0, 0, 0.9148]], "relaxed_in": "r²SCAN+rVV10", "starting_structure": "a calculated one, made by putting other elements into a structure from the Materials Project or the Crystallography Open Database and relaxing it with the learned potential PET-OMat"}, "values": {"net_doping_per_cm3": [1e+18, 1e+19, 1e+20, 1e+21], "seebeck_coefficient_microvolt_per_K": {"300 K": [95, 213, 101, 27], "600 K": [13, 62, 153, 64], "900 K": [-9, 7, 122, 103]}, "seebeck_coefficient_with_scattering_by_density_of_states_microvolt_per_K": {"300 K": [-75, 55, 29, -6], "600 K": [-71, -62, 25, -4], "900 K": [-71, -69, -37, 1]}, "seebeck_coefficient_by_axis_microvolt_per_K": {"a": {"300 K": [70, 207, 100, 22], "600 K": [-8, 41, 149, 57], "900 K": [-28, -12, 105, 94]}, "c": {"300 K": [272, 240, 102, 44], "600 K": [187, 210, 171, null], "900 K": [140, 155, 202, null]}}, "conductivity_over_relaxation_time_1e18_per_ohm_m_s": {"300 K": [0.79, 1.6, 10, 34], "600 K": [3.1, 3.2, 7.7, 34], "900 K": [6.4, 6.3, 7.9, 33]}, "conductivity_over_relaxation_time_by_axis_1e18_per_ohm_m_s": {"a": {"300 K": [1.0, 1.9, 12, 42], "600 K": [4.2, 4.2, 9.5, 41], "900 K": [8.5, 8.4, 9.9, 38]}, "c": {"300 K": [0.3, 0.85, 5.6, 20], "600 K": [1.0, 1.2, 4.2, 21], "900 K": [2.1, 2.2, 3.9, null]}}, "undoped_seebeck_coefficient_microvolt_per_K": {"300 K": 54, "600 K": 7, "900 K": -11}, "undoped_seebeck_coefficient_with_scattering_by_density_of_states_microvolt_per_K": {"300 K": -89, "600 K": -72, "900 K": -71}, "undoped_seebeck_coefficient_by_axis_microvolt_per_K": {"a": {"300 K": 28, "600 K": -14, "900 K": -29}, "c": {"300 K": 261, "600 K": 183, "900 K": 138}}, "undoped_conductivity_over_relaxation_time_1e18_per_ohm_m_s": {"300 K": 0.76, "600 K": 3.1, "900 K": 6.4}, "undoped_conductivity_over_relaxation_time_by_axis_1e18_per_ohm_m_s": {"a": {"300 K": 1.0, "600 K": 4.2, "900 K": 8.5}, "c": {"300 K": 0.26, "600 K": 1.0, "900 K": 2.1}}, "undoped_carriers_of_each_sign_per_cm3": {"300 K": 2.6e+18, "600 K": 1.6e+19, "900 K": 4.2e+19}, "fermi_level_below_the_valence_band_top_eV": {"300 K": [-0.04, 0.0, 0.08, 0.28], "600 K": [-0.07, -0.05, 0.04, 0.26], "900 K": [-0.09, -0.08, -0.01, 0.24]}, "conductivity_mass_in_electron_masses": {"300 K": [0.2, 0.2, 0.28, 0.82], "600 K": [0.33, 0.33, 0.39, 0.82], "900 K": [0.48, 0.48, 0.52, 0.87]}, "seebeck_mass_in_electron_masses": {"300 K": [0.71, 0.72, 0.78, 0.88], "600 K": [0.81, 0.81, 0.83, 1.1], "900 K": [0.92, 0.92, 0.94, 1.3]}, "highest_power_factor_over_relaxation_time_1e10_W_per_m_K2_s": {"300 K": 12, "600 K": 19, "900 K": null}, "doping_at_that_power_factor_per_cm3": {"300 K": 5e+19, "600 K": 2e+20, "900 K": null}, "seebeck_coefficient_at_that_power_factor_microvolt_per_K": {"300 K": 145, "600 K": 134, "900 K": null}, "gap_of_these_bands_eV": 0.05}, "ground_state": {"method": "r²SCAN+rVV10", "program": "dft", "energy_above_hull_meV_per_atom": 21, "magnetic_order": "none"}, "notes_on_the_results": {"notes": ["The undoped crystal's own electrons and holes change the coefficient by 10 μV/K or more up to 10¹⁹ per cm³ at 300 K, up to 10²⁰ at 600 K and up to 10²⁰ at 900 K, and the second set's often at heavier doping and lower temperature too. Those values, of which some even have their sign reversed, hang on the gap, and on giving electrons and holes the same relaxation time. r²SCAN usually makes a gap too narrow. HSE06 gives these bands a gap of 0.07 eV.", "The bands have a gap of 0.05 eV, against a gap of 0.48 eV without spin–orbit coupling. A narrow gap or an overlap can change much with the method, and these results with it.", "The sums count the calculated bands' states within 1.2 eV of the band edges, with BoltzTraP2's limit on the Fermi function's argument (fd._FD_XMAX) set to 60. For the second set, our script finds the mean squared velocity at each energy in bins of 0.005 meV, on up to eight randomly shifted k-meshes.", "BoltzTraP2 interpolated the bands from 1,228 k-points that symmetry leaves distinct, and misses further points near the edges by about 2 meV. The crystal's lattice planes lie up to 20.7 Å apart, so each k-point near a band edge was put on a line of 16 across the zone, at right angles to those planes. As a check, the sums were repeated with lines of half as many, and with a Fourier series that is smoother from one line to the next, and on a coarser mesh of the interpolated bands, each time with other random shifts. That changes the given tables of Seebeck coefficients and conductivities by 5% or less, with a coefficient's size taken as at least 86 μV/K and at most 500. Any that it changes by over 5%, or doesn't give, is null, as is an axis's coefficient wherever its conductivity is. So is any mass or power factor that rests on one, or itself changes by over 10%, or whose best doping isn't settled.", "The undoped values hang on the gap, and the coefficient above all on the assumption that electrons and holes have the same relaxation time. At 300 and 600 K the two sets disagree even in its sign, so the bands alone don't settle it."]}, "run_times": {"this_property": ["r²SCAN single point, 2 runs (10 atoms): 11 s (49 k-points) and 21 s (169 k-points) on 4 vCPUs (AMD EPYC).", "r²SCAN single point with band energies, 2 runs (10 atoms, 100 k-points): 15 s (bands at 3 k-points) and 36 s (bands at 48 k-points) on 4 vCPUs (AMD EPYC).", "r²SCAN+SOC single point with band energies, 9 runs (10 atoms, 64 k-points): from 31 s (bands at 21 k-points) to 3.8 min (bands at 214 k-points) on 16 vCPUs, summing to 18 min.", "BoltzTraP2, band interpolation and Boltzmann transport, 4 runs (10 atoms, 26 bands): from 47 s (620 irreducible k-points) to 1.7 min (1,228 irreducible k-points) on 4 vCPUs (AMD EPYC), summing to 5.1 min.", "Together these used 5.3 vCPU-hours."]}}